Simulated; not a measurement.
{"formula": "Tl5Hg2I4Br5", "space_group": "I4/mcm", "property": "lattice thermal conductivity", "of": {"temperature_K": 600}, "method": {"name": "the phonons' Boltzmann equation with three-phonon, four-phonon and isotope scattering, and wave-like tunnelling between branches, on forces from r²SCAN+rVV10", "program": "The DFT code, phono3py 4.13 and FourPhonon 1.3, with our own scripts for the force constants", "known_error": "In our tests near 300 K, some in PBEsol, crystals that were too anharmonic for this method or had imaginary modes came out at 0.3 to 4 times the measured value."}, "notes": ["An element's sites are numbered in the order in which the structure lists them.", "Wavevectors q are in the reciprocal axes of the conventional cell.", "The vibrations are calculated without spin–orbit coupling, which can shift them with such heavy atoms.", "The remaining notes are on the crystal's structure and ground state.", "Without spin–orbit coupling, the gap in r²SCAN+rVV10 of a halide of Tl or Pb is typically about 10% too narrow.", "With spin–orbit coupling a gap in r²SCAN+rVV10 is usually too narrow, so it needn't be nearer the real one than the gap without."], "caution": "Some of these results are doubtful; see the notes after them.", "structure": {"cell": {"a": 8.524, "c": 30.334}, "sites": [["Tl", "4a", 0, 0, 0.25], ["Tl", "8f", 0, 0, 0.1084], ["Tl", "8h", 0.148, 0.648, 0], ["Hg", "8g", 0, 0.5, 0.1408], ["I", "16l", 0.1927, 0.6927, 0.1891], ["Br", "4c", 0, 0, 0], ["Br", "16l", 0.1583, 0.6583, 0.425]], "relaxed_in": "r²SCAN+rVV10", "starting_structure": "a measured one from the Crystallography Open Database"}, "values": {"conductivity_W_per_m_K": null}, "ground_state": {"method": "r²SCAN+rVV10", "program": "dft", "energy_above_hull_meV_per_atom": 0, "magnetic_order": "none"}, "notes_on_the_results": {"notes": ["The conductivity isn't settled, since in displacements as large as thermal motion's at 600 K the cubic forces are 39.3% of the harmonic ones, and we trust force constants of the lattice at rest only up to 30%. The fitted force constants give no imaginary phonon.", "Its phonons' widths are on average 33.8% of their frequencies, counting none as over 100%, where we trust this perturbation theory only up to 8%. Without four-phonon scattering, whose calculated rates are unsure once they are so high, the mean width would be 19.0%. The solution itself came to 0.15 W/(m K), as a mean over directions. That and the figures below may be far off, and count as no values. In our tests, crystals that were too anharmonic mostly came out at 0.4 to 0.9 times their measured conductivities, but CuI at 4 times. The force constants were fitted to the forces in 46 randomly displaced supercells, with Born charges found by perturbation theory with r²SCAN.", "By direction, the solution came to 0.15 W/(m K) in the plane of a and b, and 0.15 along c.", "The heat capacity is 1.20 MJ/(m³ K). In displacements as large as classical thermal motion's, the cubic forces are 39% of the harmonic ones. The strongest bonds set that figure, which says little of a loosely held atom. Over all the modes, most of which carry little heat, the phonons' widths are on average 33.8% of their frequencies, and would be 19.0% without four-phonon scattering. Four-phonon collisions make 38% of the scattering of those that carry the heat.", "Half of the heat is carried by phonons below 15 cm⁻¹, and nine tenths below 42, in a spectrum that reaches 151 and whose widest gap runs from 104 to 113. Half is carried by free paths of over 2.6 nm, in modes that hold 0.53% of the heat capacity. Half is carried by phonons that are faster than 0.90 km/s, and half by those that live longer than 3.0 ps. These medians follow whichever modes still carry the heat, so more scattering can raise them.", "By frequency, in steps of 10 cm⁻¹ from zero, the shares of the heat are 32, 40, 12, 5, 5 and 2%, with 5% above 60. By branch, counted from the lowest at each wavevector, the first 6 carry 23, 25, 23, 3, 1 and 1%, and the other 90 together 25%.", "These are the 8 modes with the largest shares of the heat on this mesh of 150 wavevectors, each with its number of equivalent wavevectors, its frequency, speed and lifetime, and their joint share: branch 3 at q = (0, 0, 1/3), ×2, 8 cm⁻¹, 2.1 km/s, 18 ps, 8.6%; branch 3 at q = (1/5, 0, 0), ×4, 16 cm⁻¹, 1.9 km/s, 3.4 ps, 7.8%; branch 2 at q = (1/5, 0, 1/3), ×8, 10 cm⁻¹, 1.0 km/s, 4.7 ps, 5.2%; branch 1 at q = (1/5, 0, 1/3), ×8, 8 cm⁻¹, 0.89 km/s, 5.7 ps, 4.8%; branch 2 at q = (1/5, 0, 0), ×4, 9 cm⁻¹, 1.0 km/s, 5.3 ps, 3.7%; branch 3 at q = (1/5, 0, 1/3), ×8, 16 cm⁻¹, 1.2 km/s, 2.1 ps, 3.4%; branch 1 at q = (1/5, 0, 2/3), ×8, 10 cm⁻¹, 0.86 km/s, 5.3 ps, 3.1%; branch 1 at q = (0, 0, 1/3), ×2, 4 cm⁻¹, 1.0 km/s, 25 ps, 2.8%. The modes nearest Γ also stand for the longer waves that the mesh misses, so their shares, and those of the lowest frequencies, depend on the mesh. The four-phonon rates are sampled at random, so the lifetime and share of a mode that is scattered mostly that way can be far off.", "It would be 16% higher without four-phonon scattering, the same with one isotope of each element, and the same by relaxation times. Tunnelling between modes gives 77% of it, or 0.12 W/(m K), which is left out of the shares of the heat above. Our own correction for the longest sound waves, which phono3py's mesh samples poorly, gives 3% of the conductivity. In grains of 100 nm, whose walls scatter every phonon, it is 0.15 W/(m K), or 100% as much. That includes 0.12 W/(m K) of tunnelling, which was calculated again with the walls' scattering added to the modes' widths. Of the heat in those grains, tunnelling aside, half is carried below 16 cm⁻¹ and nine tenths below 43, and the lowest three branches carry 69%. With tunnelling, the conductivity within such a grain is 0.15 W/(m K) along a, 0.15 along b and 0.14 along c. Tunnelling isn't calculated again for the mean values without four-phonon scattering and with one isotope of each element, but is held at 0.12 W/(m K).", "By the fitted force constants, the lowest optical mode at Γ is 17 cm⁻¹, moving the atoms mostly perpendicular to c, with 53% of its kinetic energy on Tl (32% on Tl1 and 12% on Tl2), 27% on Hg and 16% on I; and the lowest mode of the waves that double the cell, at the zone-boundary point q = (0, 0, 1), is 9 cm⁻¹, moving the atoms mostly perpendicular to c, with 50% of its kinetic energy on Tl (26% on Tl3 and 24% on Tl2), 22% on Br (17% on Br2) and 20% on Hg. Under 40 cm⁻¹ the fit can be off by tens of cm⁻¹, and can hide a weak instability. A mode can be low because its atoms are heavy, so these shares needn't show which atom is held most loosely.", "At 600 K its phonons are strongly damped. Heat then also shifts their frequencies, which is left out, and can change the value by a third or more.", "A separate calculation of its harmonic spectrum, by frozen waves, found no imaginary mode at its own wavevectors.", "The remaining notes are on the crystal's structure and ground state.", "The ground state's band edges weren't searched for again with spin–orbit coupling, so its gap with that may be too wide."]}, "run_times": {"this_property": ["Drawing of randomly displaced supercells: 2 s on 4 vCPUs (AMD EPYC).", "r²SCAN+rVV10 single point, 50 runs: from 14 s (96 atoms, 2 k-points) to 2.1 min (128 atoms, 2 k-points) on 16 vCPUs, summing to 40 min.", "r²SCAN DFPT permittivity and Born charges with their ground state (32 atoms, 25 k-points, further k-points of its own for the field's response): 2.0 min on 16 vCPUs (Intel Xeon).", "phono3py and FourPhonon, phonon Boltzmann transport with three-phonon scattering and randomly sampled four-phonon processes, after a fit of force constants to given forces (32 atoms, 150 three-phonon q-points): 3.6 min on 16 vCPUs (Intel Xeon).", "Together these used 12 vCPU-hours."]}}